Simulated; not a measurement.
{"formula": "Li2PoBr6", "space_group": "P-31m", "property": "electric field gradients and quadrupole couplings", "method": {"name": "r²SCAN+rVV10", "program": "dft", "known_error": "In our tests on 74 crystals, 83 quadrupole couplings of various elements lay typically 10% from the measured ones, and within 25% four times in five, though small ones can be far off."}, "notes": ["The gradients are for atoms at rest. Vzz is the tensor's principal value of largest size. A coupling is the size of eQVzz/h, for the isotope's tabulated quadrupole moment Q (Stone, IAEA, INDC(NDS)-0833, 2021).", "Spin–orbit coupling is left out, which can move the gradients at and beside Po. In our tests it moved some heavy elements' by next to nothing, and Bi's in Bi₂Se₃ by over half.", "We haven't compared a gradient at Po with measurement, so the known error doesn't cover it.", "The remaining notes are on the crystal's structure and ground state.", "Nearly all the compounds of Po from which the hull is built are copies of like elements' compounds, so a missing competing phase is likelier than usual.", "Without spin–orbit coupling, the gap in r²SCAN+rVV10 of a compound of Pb, Bi or Po can be far wider than the real one, as it is in PbTe and Bi₂Te₃.", "With spin–orbit coupling a gap in r²SCAN+rVV10 is usually too narrow, so it needn't be nearer the real one than the gap without."], "values": {"sites": {"Li": {"Vzz_1e21_V_per_m2": -0.006, "asymmetry": 0.0, "isotope": "7Li", "quadrupole_coupling_size_MHz": 0.0054, "highest_NQR_line_MHz": 0.0027}, "Po": {"Vzz_1e21_V_per_m2": -1.29, "asymmetry": 0.0}, "Br": {"Vzz_1e21_V_per_m2": 32.4, "asymmetry": 0.07, "Vzz_axis": "towards a neighbouring Po", "isotope": "79Br", "quadrupole_coupling_size_MHz": 241, "highest_NQR_line_MHz": 121}}}, "structure": {"cell": {"a": 6.79, "c": 6.302}, "sites": [["Li", "2c", "1/3", "2/3", 0], ["Po", "1a", 0, 0, 0], ["Br", "6k", 0.3385, 0, 0.2473]], "relaxed_in": "r²SCAN+rVV10", "starting_structure": "a calculated one, made by putting other elements into a structure from the Materials Project or the Crystallography Open Database, with its cell estimated from like compounds, by learned potentials and a fit to DFT's volumes"}, "ground_state": {"method": "r²SCAN+rVV10", "program": "dft", "energy_above_hull_meV_per_atom": 0, "magnetic_order": "none"}, "notes_on_the_results": {"notes": ["Among the atoms of Br, Vzz lies along 3 different directions.", "By Löwdin's projections, Br's p orbital along the axis of Vzz holds 1.60 electrons, and the two across it 1.92 each on average. These counts move charge from anions to cations, so they compare only between sites with like neighbours, and to about 0.03 electron. In our tests such counts followed large changes of a gradient, but not always those of about 10%."]}, "run_times": {"this_property": ["r²SCAN+rVV10 single point with electric field gradients (9 atoms, 150 k-points): 12 s on 4 vCPUs (Intel Xeon).", "r²SCAN+rVV10 single point (9 atoms, 150 k-points): 15 s on 4 vCPUs (Intel Xeon).", "Together these used 1.8 vCPU-minutes."]}}